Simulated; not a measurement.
{"formula": "NaLi6BiO6", "space_group": "R-3m", "property": "electric field gradients and quadrupole couplings", "method": {"name": "r²SCAN", "program": "dft", "known_error": "In our tests on 74 crystals, 83 quadrupole couplings of various elements lay typically 10% from the measured ones, and within 25% four times in five, though small ones can be far off."}, "notes": ["The gradients are for atoms at rest. Vzz is the tensor's principal value of largest size. A coupling is the size of eQVzz/h, for the isotope's tabulated quadrupole moment Q (Stone, IAEA, INDC(NDS)-0833, 2021, and for Bi arXiv:2503.19488). The gradients are calculated with harder PAW data than usual, which can change the gradients at elements other than Bi by about a tenth.", "Spin–orbit coupling is left out, which can move the gradients at and beside Bi. In our tests it moved some heavy elements' by next to nothing, and Bi's in Bi₂Se₃ by over half.", "The remaining notes are on the crystal's structure and ground state.", "The gap in r²SCAN is typically 20 to 30% too narrow, by our tests."], "structure": {"cell": {"a": 8.342, "c": 7.241}, "sites": [["Na", "3a", 0, 0, 0], ["Li", "18g", 0.3456, 0, 0.5], ["Bi", "3b", 0, 0, 0.5], ["O", "18h", 0.1238, 0.8762, 0.6569]], "relaxed_in": "r²SCAN", "starting_structure": "a calculated one, made by putting other elements into a structure from the Materials Project or the Crystallography Open Database and relaxing it with the learned potential PET-OMat"}, "values": {"sites": {"Na": {"Vzz_1e21_V_per_m2": -0.24, "asymmetry": 0.0, "isotope": "23Na", "quadrupole_coupling_size_MHz": 0.614, "highest_NQR_line_MHz": 0.307}, "Li": {"Vzz_1e21_V_per_m2": 0.187, "asymmetry": 0.15, "isotope": "7Li", "quadrupole_coupling_size_MHz": 0.181, "highest_NQR_line_MHz": 0.091}, "Bi": {"Vzz_1e21_V_per_m2": 11.5, "asymmetry": 0.0, "Vzz_axis": "along c", "isotope": "209Bi", "quadrupole_coupling_size_MHz": 117, "highest_NQR_line_MHz": 19.5}, "O": {"Vzz_1e21_V_per_m2": 9.02, "asymmetry": 0.27, "isotope": "17O", "quadrupole_coupling_size_MHz": 5.58, "highest_NQR_line_MHz": 1.65}}}, "ground_state": {"method": "r²SCAN", "program": "dft", "energy_above_hull_meV_per_atom": 0, "magnetic_order": "none"}, "notes_on_the_results": {"notes": ["By Löwdin's projections, Bi's p orbital along the axis of Vzz holds 0.58 electrons, and the two across it 0.60 each on average. These counts move charge from anions to cations, so they compare only between sites with like neighbours, and to about 0.03 electron. In our tests an imbalance of under 0.2 electron followed the gradient poorly."]}, "run_times": {"this_property": ["r²SCAN single point with electric field gradients (14 atoms, 7×7×7 k-mesh, 800 eV cutoff): 17 s on 4 vCPUs (AMD EPYC).", "r²SCAN single point (14 atoms, 7×7×7 k-mesh): 17 s on 4 vCPUs (Intel Xeon).", "Together these used 2.3 vCPU-minutes."]}}